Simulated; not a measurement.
{"formula": "CeO2", "space_group": "Fm-3m", "property": "point defect", "of": {"defect": "O vacancy"}, "method": {"name": "HSE06 supercell at one k-point, with the atoms relaxed from where r²SCAN left them after a search in PBEsol, and corrected for its size, with r²SCAN's changes of energy in a larger supercell of 117 atoms", "program": "VASP 6.6.1, with our DFT code for the band gap and the permittivities, and pydefect 0.10.1 for the correction", "known_error": "Seven anion vacancies' levels were 0.5 eV from measured ones on average; those tests had no larger supercell and no relaxation in the hybrid."}, "notes": ["Charges from +2 to 0 were calculated, in a supercell of 60 atoms whose images lie 10.2 Å apart. There, at one mean-value k-point, away from Γ, VASP relaxed five defect structures with PBEsol, and then, with r²SCAN, the best at each charge that the defect held. A relaxation stops, often at its first step in the second functional, once it is predicted to gain under 4 meV more in the first or 8 meV in the second, and that gain is counted. One that runs out of steps may have up to 50 meV left. The size correction (after Kumagai and Oba) uses a static permittivity of 29.", "The remaining notes are on the crystal's structure and ground state.", "The gap in r²SCAN is typically 20 to 30% too narrow, by our tests."], "caution": "Some of these results are doubtful; see the notes after them.", "values": {"stable_charges": null, "transition_levels": null}, "structure": {"cell": {"a": 5.438}, "sites": [["Ce", "4a", 0, 0, 0], ["O", "8c", 0.25, 0.25, 0.25]], "relaxed_in": "r²SCAN", "starting_structure": "a measured one from the Crystallography Open Database"}, "ground_state": {"method": "r²SCAN", "program": "our DFT code", "energy_above_hull_meV_per_atom": 0, "magnetic_order": "none"}, "notes_on_the_results": {"notes": ["VASP then relaxed the perfect cell and two of the defect's structures in HSE06, on the same lattice. The perfect cell's atoms hardly moved. The valence-band top is the perfect cell's highest level, moved by r²SCAN's step from its k-point to the true top, and the gap of 3.5 eV is HSE06's by our DFT code.", "With r²SCAN, VASP also relaxed the states that are stable or nearly so in a larger supercell, of 117 atoms whose images lie 12.8 Å apart, and corrected them likewise. That changed their energies by −0.03 eV at +2 and −0.05 eV at +1. HSE06 wasn't run in that cell, and its energies at those charges are given the same changes.", "Its levels in HSE06 aren't settled, since not every run finished soundly.", "Counting from the valence-band top, the study from r²SCAN's energies, in the same gap, has (+2/+1) at 2.98 eV; (+1/0) not settled. That study's energy at a charge of +1 isn't plain r²SCAN's, whose self-interaction tends to spread a carrier. The trapped electron's energy is taken from its orbital, as calculated in the same structure without that carrier.", "These further numbers aren't settled. HSE06 has only a state at a charge of +2, and so no level."]}, "run_times": {"this_property": ["Our DFT code, r²SCAN single point (3 atoms, 6×6×6 k-mesh): 2 s on 4 vCPUs (AMD EPYC).", "Our DFT code, HSE06 single point with band energies (3 atoms, 6×6×6 k-mesh, bands at 4 k-points): 15 s on 16 vCPUs (AMD EPYC).", "Our DFT code, r²SCAN single point with band energies (3 atoms, 432 k-points, bands at 4 k-points): 3 s on 4 vCPUs (AMD EPYC).", "Our DFT code, r²SCAN DFPT Γ-point phonons, permittivity and Born charges with their ground state (3 atoms, 7×7×7 k-mesh, 8×8×8 k-mesh for the field's response in a reduced basis, 12×12×12 k-mesh for the sum of the electric susceptibility): 41 s on 4 vCPUs (AMD EPYC).", "pydefect, finite-size charge corrections, 10 runs: 2 to 3 s each on 4 vCPUs, summing to 23 s.", "Its runs, timed or not, include those on the perfect crystal, and the semilocal search for the defect's structures."]}}